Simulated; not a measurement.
{"formula": "CdS", "space_group": "F-43m", "property": "sound speeds, the Debye temperature, and rough estimates of the thermal conductivity", "method": {"name": "Christoffel's equation for sound, starting from the crystal as relaxed in BLYP", "program": "dft", "run_in": "BLYP", "by_quantity": ["Debye temperature, longitudinal speed of sound, transverse speed of sound: BLYP, from the elastic constants"], "in_general": "The elastic constants, from strained cells in the ground state's own method, give the speeds and the Debye temperature. Cahill's model gives the conductivity of a glass, and Slack's formula a rough one for the crystal, with no scattering calculated and the anharmonicity guessed from Poisson's ratio. In our test on 51 measured crystals, with r²SCAN's elastic constants, Slack's was typically off by a factor of 2.6, either way. The ground state's own program gives the stresses. Our own scripts fit the elastic constants to them, and apply the published formulas."}, "structure": {"cell": {"a": 6.038}, "sites": [["Cd", "4a", 0, 0, 0], ["S", "4c", 0.25, 0.25, 0.25]], "relaxed_in": "BLYP", "starting_structure": "a measured one from the Crystallography Open Database"}, "values": {"longitudinal_sound_speed_of_a_polycrystal_in_km/s": 4.01, "shear_sound_speed_of_a_polycrystal_in_km/s": 2.02, "Debye_mean_of_the_sound_speeds_in_km/s": 2.24, "highest_sound_speed_in_any_direction_in_km/s": 4.3, "lowest_sound_speed_in_any_direction_in_km/s": 1.54, "acoustic_impedance_of_a_polycrystal_in_MRayl": 17.5, "Debye_temperature_from_the_elastic_constants_in_K": 221, "least_lattice_thermal_conductivity_at_300_K_by_Cahill's_model_in_W/(m_K)": 0.47, "lattice_thermal_conductivity_at_300_K_by_Slack's_formula_in_W/(m_K)": 3.9}, "notes_on_the_results": {"notes": ["Sound, from the elastic constants by the DFT code's BLYP: in a polycrystal 4.01 km/s lengthwise and 2.02 in shear, from a bulk modulus of 46.4 GPa, a shear modulus of 17.8 GPa and a density of 4.36 g/cm³. Its acoustic impedance is 17.5 MRayl.", "The three waves' speeds in km/s are 3.72, 2.42 and 2.42 along a. Over all directions they range from 1.54 to 4.30.", "Debye temperature: 221 K, from a mean speed of 2.24 km/s, which is over the single crystal's directions and weights the slowest waves most.", "Cahill's model gives 0.47 W/(m K) at 300 K for the conductivity that its lattice would have as a glass, which is roughly the least that it could have.", "Slack's formula gives 3.9 W/(m K) at 300 K, for 2 atoms in the primitive cell and a Grüneisen parameter of 1.97, which is only guessed from Poisson's ratio, 0.33. No scattering of phonons was calculated."]}, "run_times": {"this_calculation": ["BLYP relaxation in a fixed cell for the elastic constants, 2 runs (2 atoms, 1,024 k-points, 3 steps): 13 to 15 s each on 4 vCPUs (Intel Xeon)."]}}